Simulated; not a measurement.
{"formula": "Na3Si17", "space_group": "Fd-3m", "property": "sound speeds, the Debye temperature, and rough estimates of the thermal conductivity", "method": {"name": "Christoffel's equation for sound, starting from the crystal as relaxed in LDA", "program": "dft", "in_general": "The elastic constants, from strained cells in the ground state's own method, give the speeds and the Debye temperature. Cahill's model gives the conductivity of a glass, and Slack's formula a rough one for the crystal, with no scattering calculated and the anharmonicity guessed from Poisson's ratio. In our test on 51 measured crystals, with r²SCAN's elastic constants, Slack's was typically off by a factor of 2.6, either way. The ground state's own program gives the stresses. Our own scripts fit the elastic constants to them, and apply the published formulas."}, "caution": "Some of these results are doubtful; see the notes after them.", "structure": {"origin_choice": 2, "cell": {"a": 14.592}, "sites": [["Na", "8a", 0.125, 0.125, 0.125], ["Na", "16d", 0.5, 0.5, 0.5], ["Si", "8b", 0.375, 0.375, 0.375], ["Si", "32e", 0.282, 0.282, 0.282], ["Si", "96g", 0.0675, 0.0675, 0.8713]], "relaxed_in": "LDA", "starting_structure": "a measured one from the Crystallography Open Database"}, "values": {"longitudinal_sound_speed_of_a_polycrystal_in_km/s": null, "shear_sound_speed_of_a_polycrystal_in_km/s": null, "Debye_mean_of_the_sound_speeds_in_km/s": null, "highest_sound_speed_in_any_direction_in_km/s": null, "lowest_sound_speed_in_any_direction_in_km/s": null, "acoustic_impedance_of_a_polycrystal_in_MRayl": null, "Debye_temperature_from_the_elastic_constants_in_K": null, "least_lattice_thermal_conductivity_at_300_K_by_Cahill's_model_in_W/(m_K)": null, "lattice_thermal_conductivity_at_300_K_by_Slack's_formula_in_W/(m_K)": null}, "notes_on_the_results": {"notes": ["Sound, from the elastic constants by the DFT code's LDA: there are no speeds to give.", "Stiffness: a strain of about 2% moves atoms by up to 0.53 Å, too far for the stresses to be taken as linear in it, so there are no reliable elastic constants. The crystal is very soft along that motion, or unstable. Atoms of the site Na1 move furthest, one of them roughly along b, under the strain ε₂ = +2%, ε₅ = −3%.", "A linear fit to the stresses all the same gives, in GPa, C₁₁ = 140, C₁₂ = 51.0, C₄₄ = 44.4 (atoms relaxed under strains of about 2%). Hill's mean of those gives a bulk modulus of 80.6 GPa and a shear modulus of 44.4 GPa. These numbers may be far off, and don't count as results."]}, "run_times": {"this_calculation": ["LDA relaxation in a fixed cell for the elastic constants, 2 runs (40 atoms, 7×7×7 k-mesh): 2.4 min (8 steps) and 4.5 min (15 steps) on 16 vCPUs (AMD EPYC)."]}}